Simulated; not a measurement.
{"property": "XPS core-level shifts at a defect", "host": "crystalline InGaZnO₄, with Ga and Zn ordered in rows", "formula": "InGaZnO4", "space_group": "P2/m", "defect": "Sb on a site of Ga", "symbol": "Sb_Ga(0)", "charge": 0, "series": ["Core-level shifts of Sb in crystalline InGaZnO₄, with Ga and Zn ordered in rows", "Core-level shifts of the host's atoms around a guest on a site of Ga in crystalline InGaZnO₄, with Ga and Zn ordered in rows"], "method": "Every value is calculated by DFT, and not measured, in the plane-wave PAW program VASP 6.6.1. The cell has 168 sites, on a lattice from r²SCAN in our DFT code, with one mean-value k-point, a cutoff of 410 eV, a finer grid for the density than usual and the PAW files Ga_d_GW, In_d, O, Sb_d_GW and Zn. The start is the lowest state of this charge in an earlier search of many sites, shapes and spins, in r²SCAN and HSE06. Its relaxation is in the meta-GGA r²SCAN, as a closed shell. That state's bonds, charges and core levels are used to choose at most three atoms, within 5.5 Å of the defect. On that structure, r²SCAN, the screened hybrid HSE06 and the GGA PBEsol give each one's binding energy as the difference of two total energies (ΔSCF), without and with a whole core hole. Its electron leaves the cell, the valence electrons relax, and the atoms and the other core electrons are held. The hole has no spin, and there is no spin–orbit coupling. Such an energy holds a constant of the PAW file, so only its shift is given, from a reference in the same supercell. Our own code aligns each cell with the perfect one by its far atoms' core levels, and takes out the potential of a charged defect's images, as Kumagai and Oba's point charges (Phys. Rev. B 89, 195205) in the crystal's calculated static permittivity. Bader charges are from critic2, with the smooth valence density summed in the whole density's basins, so they can differ from all-electron ones. The warm-ups start from neutral atoms' density, which in a charged cell draws a harmless warning from VASP's mixer (BRMIX).", "definitions": "A positive shift is to a higher binding energy. It's that between two peaks of one sample, with one Fermi level, in the limit of few defects. A defect that moves the Fermi level also moves all the peaks together, which isn't counted. A charged defect's own potential is counted, with no screening by free carriers or by a nearby defect of the other sign. The initial-state part is from the Kohn–Sham core level in the ground state, and the screening part is the rest, which is negative where the electrons screen the hole better than at the reference. The final state is the one that an SCF with a closed shell reached, and there are no satellites, widths or intensities. Few atoms lie beside a dilute defect, so a shift doesn't show that its peak could be seen. A small v is a vacancy.", "lab_check": "This method missed its lab check, whose mark was a mean miss of 25%. On 36 shifts of a host's atom with one or two known bonds changed, r²SCAN's mean miss was 0.63 eV, or 56% of the measured shifts' mean size (59% in HSE06 and 52% in PBEsol). Of the 34 that were measured at 0.3 eV or more, it gave 33 the right sign and 1 almost no shift, but it gave the smaller shift of Si–H in silicon the wrong sign. All are lines of O, C, Si, Ge or As, so no metal's line was checked, and none was measured at a lone defect in a bulk crystal. They are of the same bond at a surface, at an interface or in a film, where its strain, screening and charge differ. Our shift was too large in 13 of the 14 where our defect was charged (mostly O–H), and too small in 15 of the 22 where it was neutral. On 6 shifts between two forms of a guest, mostly in heavily doped or implanted samples, r²SCAN's mean miss was 2.55 eV (89%), with every sign right. Most of that miss is from two shifts in SiO₂ between forms of opposite charge, which it made about 2.5 times too large.", "known_error": "In our tests in r²SCAN, a cell about twice as large moved 35 shifts at 16 charged defects by a mean 0.02 eV (1.5% of their mean size) and at most 0.08, and 12 shifts at 6 neutral ones by a mean 0.04 eV (6%) and at most 0.15, at a deep defect in silicon. A cutoff of 600 eV with harder PAW files for the light elements moved 20 shifts by a mean 0.01 eV (0.7%). Like atoms' core levels in the perfect cells differ by up to 0.04 eV, and mostly by under 0.01, so a shift of under 0.1 eV means little. Searching 47 defects again, with three times the random moves, found a state that was over 0.1 eV lower at 5 of their 154 stable charges (3%), all in oxides.", "lines": [{"line": "Sb 3d", "atom": "Sb1", "which": "the defect's own Sb", "neighbours_in_r²SCAN": "5 O at 2.02 to 2.26 Å", "against": "the line of Sb_Ga(+2) in the same crystal", "shift_eV": {"r²SCAN": -2.38, "HSE06": -2.47, "PBEsol": -2.14}, "agreement_between_methods": "The three methods agree on the sign. They span 0.33 eV, or 14% of their mean size.", "parts_in_r²SCAN_eV": {"initial_state": -2.19, "screening": -0.19}, "alignment_and_images_included_in_r²SCAN_eV": -0.56, "reference_sites_in_r²SCAN": [{"neighbours": "5 O at 1.90 to 2.05 Å", "Bader_charge_e": 2.91}]}, {"line": "O 1s", "atom": "O2", "which": "the O whose bonds the defect changes most, or one of several such, which is on or near a site of its own, 2.0 Å from the nearest part of the defect", "neighbours_in_r²SCAN": "1 Sb at 2.02 Å, 2 Zn at 2.02 Å and 1 Ga at 2.30 Å", "against": "the line of O on the same kind of site in the perfect crystal", "shift_eV": {"r²SCAN": 0.06, "HSE06": 0.05, "PBEsol": 0.02}, "shift_from_the_mean_line_of_all_its_sites_eV": {"r²SCAN": 0.14, "HSE06": 0.11, "PBEsol": 0.12}, "agreement_between_methods": "The three methods agree that it's within 0.1 eV of zero. They span 0.04 eV.", "parts_in_r²SCAN_eV": {"initial_state": 0.37, "screening": -0.31}, "alignment_and_images_included_in_r²SCAN_eV": 0.07, "reference_sites_in_r²SCAN": [{"is_this_atom's": true, "share": 0.25, "neighbours": "2 Ga at 1.88 to 2.15 Å and 2 Zn at 1.97 to 1.98 Å", "Bader_charge_e": -1.3, "shift_from_the_mean_eV": 0.07}, {"share": 0.25, "neighbours": "2 Ga at 1.89 to 1.90 Å and 2 Zn at 1.99 to 2.34 Å", "Bader_charge_e": -1.3, "shift_from_the_mean_eV": 0.27}, {"share": 0.25, "neighbours": "1 Zn at 1.98 Å and 3 In at 2.15 to 2.17 Å", "Bader_charge_e": -1.28, "shift_from_the_mean_eV": -0.24}, {"share": 0.25, "neighbours": "1 Ga at 1.94 Å and 3 In at 2.21 to 2.23 Å", "Bader_charge_e": -1.3, "shift_from_the_mean_eV": -0.1}]}, {"line": "O 1s", "atom": "O19", "which": "of the O at and around the defect, the one with the largest initial-state shift, which is on or near a site of its own, 4.1 Å from the nearest part of the defect", "neighbours_in_r²SCAN": "2 Ga at 1.84 to 2.39 Å and 2 Zn at 1.94 to 1.96 Å", "against": "the line of O on the same kind of site in the perfect crystal", "shift_eV": {"r²SCAN": -0.42, "HSE06": -0.44, "PBEsol": -0.39}, "shift_from_the_mean_line_of_all_its_sites_eV": {"r²SCAN": -0.34, "HSE06": -0.37, "PBEsol": -0.29}, "agreement_between_methods": "The three methods agree on the sign. They span 0.05 eV, or 12% of their mean size.", "parts_in_r²SCAN_eV": {"initial_state": -0.44, "screening": 0.02}, "alignment_and_images_included_in_r²SCAN_eV": 0.07, "reference_sites_in_r²SCAN": [{"is_this_atom's": true, "share": 0.25, "neighbours": "2 Ga at 1.88 to 2.15 Å and 2 Zn at 1.97 to 1.98 Å", "Bader_charge_e": -1.3, "shift_from_the_mean_eV": 0.07}, {"share": 0.25, "neighbours": "2 Ga at 1.89 to 1.90 Å and 2 Zn at 1.99 to 2.34 Å", "Bader_charge_e": -1.3, "shift_from_the_mean_eV": 0.27}, {"share": 0.25, "neighbours": "1 Zn at 1.98 Å and 3 In at 2.15 to 2.17 Å", "Bader_charge_e": -1.28, "shift_from_the_mean_eV": -0.24}, {"share": 0.25, "neighbours": "1 Ga at 1.94 Å and 3 In at 2.21 to 2.23 Å", "Bader_charge_e": -1.3, "shift_from_the_mean_eV": -0.1}]}], "structure_in_r²SCAN": {"shape": "One Sb lies 0.35 Å from a 5-fold site of Ga, with 5 O at 2.02 to 2.26 Å.", "largest_force_eV_per_Å": 0.03, "triplet_above_the_closed_shell_at_this_structure_and_k_point_eV": 1.67, "nearest_and_most_shifted_atoms": {"columns": "atom, x, y and z (Å from the defect's middle), and initial-state shift (eV; Ga 2p, O 1s, Sb 3d and Zn 2p) from its own site in the perfect crystal, or for one of the defect's own atoms from its reference", "rows": ["Sb1 0.000 0.000 0.000 -2.19", "O2 1.737 1.006 -0.233 +0.37", "O3 0.299 0.179 2.087 +0.19", "O4 -1.571 1.426 -0.346 -0.23", "O5 0.448 -2.075 -0.356 -0.25", "O6 0.270 0.156 -2.237 +0.25", "Zn7 -1.386 -2.732 0.059 +0.08", "Zn8 -3.069 0.176 0.053 +0.08", "Zn9 -1.454 1.194 -2.551 -0.01", "Zn10 0.310 -1.858 -2.558 -0.02", "Ga11 1.879 1.087 -2.523 +0.22", "Ga12 2.061 -2.817 0.062 -0.13", "Ga13 -1.411 3.199 0.058 -0.11", "Zn14 3.538 0.146 0.080 +0.18", "Zn15 1.897 2.999 0.081 +0.18", "O16 -3.072 -1.771 -0.333 -0.03", "O17 -1.334 3.139 -2.306 -0.42", "O18 1.868 2.952 -2.201 +0.22", "O19 2.052 -2.733 -2.324 -0.44"]}, "references": {"Sb_Ga(+2)": "One Sb lies on a 5-fold site of Ga, with 5 O at 1.90 to 2.05 Å."}, "primitive_cell_Å": ["6.6346 0.0248 0.0275", "-1.6479 2.8543 0.0000", "1.6985 0.9806 8.6074"], "supercell_matrix": [[-2, -3, 1], [0, 3, -1], [-1, -3, -1]], "nearest_image_Å": 13.2}, "run_times": ["r²SCAN relaxation in VASP, with core levels and a triplet's single point, 2 runs (168 atoms): 2,547 to 3,008 s each on 16 vCPUs (AMD EPYC).", "r²SCAN relaxation of the perfect cell in VASP, with core levels (168 atoms): 1,183 s on 16 vCPUs (AMD EPYC).", "r²SCAN single point in VASP, and its Bader charges in critic2, 2 runs (168 atoms): 760 to 1,433 s each on 16 vCPUs (AMD EPYC).", "r²SCAN single point in VASP, for Bader charges, with no result: 3,043 s on 16 vCPUs (Intel Xeon).", "r²SCAN single point in VASP, for Bader charges, with no result: 1,442 s on 32 vCPUs (Intel Xeon).", "r²SCAN single points without a core hole and with each, in VASP, from a semilocal warm-up, 3 runs (168 atoms): 1,675 to 9,793 s each on 16 vCPUs (AMD EPYC).", "HSE06 single point without a core hole, in VASP, from a semilocal warm-up, 3 runs (168 atoms): 3,777 to 4,656 s each on 16 vCPUs (AMD EPYC).", "HSE06 single point with a core hole, in VASP, from a semilocal warm-up, 8 runs (168 atoms): 2,747 to 6,207 s each on 16 vCPUs (AMD EPYC, Intel Xeon).", "PBEsol single points without a core hole and with each, in VASP, from a semilocal warm-up, 3 runs (168 atoms): 543 to 3,202 s each on 16 vCPUs (AMD EPYC).", "PBEsol single point without a core hole, in VASP, from a semilocal warm-up (168 atoms): 293 s on 16 vCPUs (AMD EPYC)."]}